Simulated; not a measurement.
{"formula": "Tl4AgNp3S8", "space_group": "R-3m", "property": "magnetic ground state among collinear orders", "method": {"name": "r²SCAN+rVV10", "program": "dft", "known_error": "On compounds of Ce, Yb and the actinides in our tests, it told rightly whether a magnet has a net moment or is an antiferromagnet in 29 of 41, and gave moments to 30 of 43 that have no magnetic order."}, "notes": ["The moments are spins alone, and a site's is that within a sphere whose radius is about 0.4 of its atom's shortest bond.", "A label such as S1 counts that element's sites, in the structure's order.", "The values with spin–orbit coupling rest on a further run, with no atom moved and the spins started along c. All the others leave it out. A small change in an actinide's spin doesn't show that the coupling matters little.", "A partly filled 5f shell has several states in r²SCAN, and a calculation can end in one that is up to 0.1 eV per atom above the lowest, with another gap and another ranking of the magnetic orders.", "The moments on neptunium are the spins alone, without the orbital moment, which opposes the spin and is usually as large or larger. The real moments on neptunium, and their order, may be quite different, or they may vanish.", "r²SCAN puts the filled 5f levels of neptunium too high and the empty ones too low, so the real gap may be much wider than r²SCAN's."], "caution": "Some of these results are doubtful; see the notes after them.", "values": {"magnetic_order": "ferromagnetic", "kind_of_order_is_decided_in_this_method": false, "net_moment_μB_per_formula_unit": 10.0, "magnetisation_T": 0.28, "site_moments_μB": {"Np": [3.47, 3.04], "S1": -0.05, "S2": -0.07}, "with_spin_orbit": {"sizes_of_spin_moments_μB": {"Np": {"from": 2.88, "to": 3.3}}, "net_spin_moment_μB_per_formula_unit": 9.6}, "without_it_on_the_same_k_points": {"sizes_of_spin_moments_μB": {"Np": {"from": 3.04, "to": 3.47}}, "net_spin_moment_μB_per_formula_unit": 10.0}, "list_of_orders_from_another_structure_or_filling": [{"order": "spins opposed in 2/3 of the Np–Np pairs at 4.00 Å and 2/3 at 7.79 Å", "energy_meV_per_magnetic_atom": -43}, {"order": "spins opposed in 2/3 of the Np–Np pairs at 4.00 Å and 1/3 at 7.79 Å", "energy_meV_per_magnetic_atom": -31}, {"order": "parallel spins", "energy_meV_per_magnetic_atom": 0}, {"order": "spins opposed in none of the Np–Np pairs at 4.00 Å and all at 7.79 Å", "energy_meV_per_magnetic_atom": 3.5}]}, "structure": {"cell": {"a": 8.018, "c": 22.293}, "sites": [["Tl", "3a", 0, 0, 0], ["Tl", "9e", 0.5, 0, 0], ["Ag", "3b", 0, 0, 0.5], ["Np", "9d", 0.5, 0, 0.5], ["S", "6c", 0, 0, 0.2345], ["S", "18h", 0.1612, 0.8388, 0.0997]], "relaxed_in": "r²SCAN+rVV10", "starting_structure": "a calculated one from the Alexandria database"}, "ground_state": {"method": "r²SCAN+rVV10", "program": "dft", "energy_above_hull_meV_per_atom": 53}, "notes_on_the_results": {"notes": ["By their coarse meshes of k-points, the list's energies can be several meV off.", "The magnetic order is undecided, since no other order was obtained on this structure. The values are for the one that reached it.", "This is the lowest state found from four collinear starts. The list's distances and energies, per Np, are from rougher runs with fewer k-points, on the structure to which parallel spins first relaxed. With the two compared states relaxed and with the full k-points, none of them lies lower.", "Parallel spins gain 75 meV per Np by a distortion that changes the crystal's symmetry, to which an opposed start led. Much of that gain may come from another filling of the f orbitals, and not from the atoms' moves. No other order was obtained there, so none is compared with it.", "A distortion to a lower symmetry strains the crystal by up to 0.5% and shifts atoms by up to 0.06 Å, which is averaged out in the structure that is given. Before that averaging, 2/3 of Np has 6 S (2 at 2.68, 2 at 2.72 and 2 at 2.76 Å) and 1/3 has 6 S (4 at 2.77 and 2 at 2.78 Å).", "The list is from before parallel spins gained 75 meV per Np, so its differences hold much of that gain, and aren't couplings of the spins."]}}